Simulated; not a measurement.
{"reaction": "[Sb(OtBu)3]2 → 2 Sb(OtBu)3", "what": "Splitting the dimer of tris(tert-butoxo)antimony, in the gas", "ligands": {"OtBu": "tert-butoxo"}, "about": "Each species is calculated as one uncharged molecule in vacuum, in its lowest form found, whatever its form in a real solid, liquid or vapour. Molecules are chosen to fill series, and some have never been made.", "series": ["Splitting the dimer of M(OtBu)3, in the gas", "Splitting the dimer of SbZ3, in the gas"], "method": {"program": "The DFT code, in Gaussian basis sets, with all electrons and scalar relativity (X2C).", "structures": "Shapes, conformers and spins were searched with the learned potential OrbMol-v2. The lowest few of each spin were then relaxed in PBE0-D3(BJ), which also gave the harmonic vibrations. That used x2c-TZVPPall on C and H, and the energies' basis on other atoms.", "energies": "Single points on those structures, each with a search for lower electronic states, in x2c-TZVPPall (quadruple zeta from K on) with added diffuse functions, and with no counterpoise correction. Open shells are unrestricted, and so is a singlet where that lowers it. Each species has the spin that is lowest in ωB97M-V, which is the main method. ωB97M(2) is a double hybrid.", "thermal_terms": "An ideal gas at 1 bar, of rigid rotors with PBE0-D3(BJ)'s unscaled harmonic vibrations. The entropy of modes under about 100 cm⁻¹ is damped by Grimme's formula. Only one conformer counts, so entropies and free energies of floppy molecules are rough. All the methods share these terms, and the spin–orbit shift.", "charges_and_bond_orders": "Intrinsic charges and spin populations come from the DFT code's own form of intrinsic atomic orbitals, and bond orders are Wiberg–Mayer indices in similar orbitals.", "spin_orbit_coupling": "Its shift is that of self-consistent two-component PBE0, in a triple-zeta basis with spin–orbit core potentials on heavy atoms. A light degenerate radical has its first-order lowering instead, and a free F, Cl or Br atom has its hydride's shift plus that lowering (an atom's from the DFT code's built-in PBE atom)."}, "check_against_measurements": "This reaction counts as unchecked, as the check had too few cases like it. On 20 measured enthalpies of splitting dimers (halides of Li, Na, K, Al, Ga, In, Sn and Fe, and Al2Me6), ωB97M-V is off by a mean of 5 kJ/mol (3.1%), and passes the marks that were set beforehand.", "check_of_the_search": "Of 139 random reactions that were searched again, with 2.5 times the effort and other random starts, 0 of 263 species and 2 of 32 saddles came out over 4 kJ/mol lower. The largest fall in a barrier was 41 kJ/mol (13%). The reaction enthalpies moved by a mean of 0.1 kJ/mol (0.04%). That leaves out 1 whose repeat hadn't ended.", "products_less_reactants": {"enthalpy_at_298_K_kJ_per_mol": {"ωB97M-V": 43.4, "PBE0-D3(BJ)": 39.2, "r²SCAN-D4": 33.2, "ωB97M(2)": 36.8}, "agreement": "The 4 values agree on its sign. They span 10 kJ/mol, or 23% of ωB97M-V's.", "its_parts_kJ_per_mol": {"ωB97M-V electronic energy": 48.8, "spin–orbit shift": 0.0, "PBE0-D3(BJ) zero-point energy": -2.6, "heating to 298 K": -2.9}, "PBE0-D3(BJ)_entropy_at_298_K_J_per_mol_K": 212, "ωB97M-V_Gibbs_energy_at_1_bar_kJ_per_mol": {"298 K": -20, "500 K": -67, "700 K": -114}, "D3(BJ)_dispersion's_part_of_PBE0's_value_kJ_per_mol": 47.1}, "ceilings_on_the_rate": {"method": "A rough ceiling, as no path was searched: the equilibrium constant, times the rate at which the two products would rejoin if every collision of hard spheres 5 Å across did so, and at most kT/h. A barrier to rejoining, a change of spin or the need to line up makes the real rate lower, perhaps by powers of ten. It's the forward rate alone, in the high-pressure limit, so a small molecule at a reactor's pressure can be far slower, and a surface far faster. The rates aren't checked against measurements, and an error of 10 kJ/mol changes one 8-fold at 300 °C. The methods share their entropies, whose error can be tenfold too, and isn't in the spread.", "200 °C": "In every method it's at the cap that kT/h sets, 10^13.0 per s, so the energies don't limit it.", "300 °C": "In every method it's at the cap that kT/h sets, 10^13.1 per s, so the energies don't limit it.", "400 °C": "In every method it's at the cap that kT/h sets, 10^13.1 per s, so the energies don't limit it."}, "species": [{"species": "[Sb(OtBu)3]2", "name": "tris(tert-butoxo)antimony dimer", "formula": "C24H54O6Sb2", "spin": "singlet", "starts_relaxed": {"by the learned potential": 88, "by DFT, until clearly higher": 3}, "in_PBE0-D3(BJ)": {"bonds_to_the_centre": [{"ligand": "OtBu", "count": 2, "distances_Å": {"Sb–O": 1.972}, "bond_order": 0.71, "relaxed_force_constant_N_per_m": 273, "ligand's_intrinsic_charge_e": -0.48}, {"ligand": "OtBu", "count": 2, "distances_Å": {"Sb–O": 1.941}, "bond_order": 0.77, "relaxed_force_constant_N_per_m": 304, "ligand's_intrinsic_charge_e": -0.47}, {"ligand": "OtBu", "count": 2, "distances_Å": {"Sb–O": 1.954}, "bond_order": 0.73, "relaxed_force_constant_N_per_m": 289, "ligand's_intrinsic_charge_e": -0.47}], "angles_degrees": {"O–Sb–O": [93, 94, 100]}, "distance_between_the_centres_Å": 3.954, "bond_order_between_the_centres": 0.0, "centre's_charge_e": {"intrinsic": 1.42, "Bader": 1.93}, "dipole_moment_D": 0.0, "highest_filled_level_eV": -6.76, "orbital_gap_eV": 6.24, "zero_point_energy_kJ_per_mol": 1980.5, "entropy_at_298_K_J_per_mol_K": 1064, "strongest_harmonic_infrared_bands_[cm⁻¹,km/mol]": [[970, 886], [1212, 609], [1387, 201], [3131, 316], [3137, 208]], "atoms_Å": "Sb 0.000 0.000 0.000; C 0.909 -3.421 -2.366; C 0.350 -2.763 -1.114; C 0.996 -3.362 0.129; C -1.164 -2.940 -1.064; O 0.691 -1.385 -1.221; H 0.707 -4.494 -2.368; H 1.988 -3.270 -2.417; H 0.460 -2.978 -3.255; H 0.793 -4.432 0.202; H 2.077 -3.217 0.097; H 0.612 -2.888 1.037; H -1.433 -3.998 -1.070; H -1.585 -2.500 -0.154; H -1.632 -2.456 -1.922; C -0.613 0.493 -3.393; C -1.458 1.298 -2.419; C -0.979 2.743 -2.382; C -2.924 1.237 -2.825; O -1.415 0.749 -1.098; H 0.439 0.515 -3.110; H -0.710 0.910 -4.398; H -0.935 -0.548 -3.416; H 0.057 2.787 -2.047; H -1.052 3.194 -3.374; H -1.592 3.331 -1.697; H -3.538 1.793 -2.116; H -3.067 1.665 -3.820; H -3.268 0.202 -2.839; C 3.210 0.663 -1.895; C 2.752 1.198 -0.546; C 3.208 0.280 0.579; C 3.290 2.601 -0.314; O 1.327 1.319 -0.566; H 2.881 1.332 -2.692; H 2.784 -0.324 -2.073; H 4.299 0.594 -1.933; H 2.844 -0.739 0.424; H 2.847 0.657 1.537; H 4.298 0.235 0.620; H 2.993 2.962 0.672; H 4.380 2.609 -0.374; H 2.898 3.280 -1.074; Sb -0.069 3.628 1.571; C -1.050 6.994 1.446; C -0.408 6.390 2.689; C 1.106 6.562 2.641; C -0.967 7.050 3.941; O -0.755 5.014 2.794; H -0.843 8.064 1.375; H -0.667 6.520 0.538; H -2.132 6.854 1.476; H 1.380 7.619 2.649; H 1.526 6.122 1.731; H 1.571 6.075 3.499; H -0.759 8.122 3.945; H -0.520 6.603 4.830; H -2.047 6.903 3.991; C 0.909 0.880 3.949; C 1.387 2.325 3.989; C 2.852 2.387 4.396; C 0.540 3.128 4.964; O 1.345 2.875 2.668; H 1.522 0.293 3.264; H 0.982 0.428 4.941; H -0.127 0.836 3.615; H 3.467 1.831 3.686; H 2.996 1.958 5.390; H 3.196 3.422 4.410; H 0.862 4.169 4.989; H 0.638 2.710 5.968; H -0.511 3.106 4.680; C -3.274 3.353 0.991; C -2.821 2.434 2.115; C -3.362 1.032 1.883; C -3.279 2.969 3.464; O -1.396 2.310 2.136; H -2.907 4.372 1.146; H -2.913 2.976 0.033; H -4.364 3.401 0.948; H -3.065 0.671 0.897; H -2.974 0.352 2.643; H -4.453 1.027 1.941; H -2.953 2.299 4.262; H -4.368 3.041 3.501; H -2.851 3.956 3.643"}}, {"species": "Sb(OtBu)3", "name": "tris(tert-butoxo)antimony", "formula": "C12H27O3Sb", "spin": "singlet", "starts_relaxed": {"by the learned potential": 48, "by DFT, until clearly higher": 2}, "in_PBE0-D3(BJ)": {"bonds_to_the_centre": [{"ligand": "OtBu", "count": 1, "distances_Å": {"Sb–O": 1.968}, "bond_order": 0.71, "relaxed_force_constant_N_per_m": 280, "ligand's_intrinsic_charge_e": -0.48}, {"ligand": "OtBu", "count": 1, "distances_Å": {"Sb–O": 1.931}, "bond_order": 0.79, "relaxed_force_constant_N_per_m": 323, "ligand's_intrinsic_charge_e": -0.46}, {"ligand": "OtBu", "count": 1, "distances_Å": {"Sb–O": 1.948}, "bond_order": 0.74, "relaxed_force_constant_N_per_m": 308, "ligand's_intrinsic_charge_e": -0.47}], "angles_degrees": {"O–Sb–O": [93, 96, 100]}, "centre's_charge_e": {"intrinsic": 1.42, "Bader": 1.9}, "dipole_moment_D": 1.82, "highest_filled_level_eV": -6.97, "orbital_gap_eV": 6.57, "zero_point_energy_kJ_per_mol": 989.0, "entropy_at_298_K_J_per_mol_K": 638, "strongest_harmonic_infrared_bands_[cm⁻¹,km/mol]": [[973, 522], [1212, 396], [1388, 124], [3049, 95], [3134, 261]], "atoms_Å": "Sb 0.000 0.000 0.000; C 2.026 -0.951 -2.510; C 0.837 -1.857 -2.213; C 0.258 -2.398 -3.512; C 1.256 -3.006 -1.305; O -0.217 -1.118 -1.605; H 2.803 -1.493 -3.052; H 2.474 -0.570 -1.587; H 1.712 -0.096 -3.109; H -0.610 -3.025 -3.302; H -0.062 -1.574 -4.150; H 0.996 -2.994 -4.051; H 2.022 -3.624 -1.780; H 0.396 -3.638 -1.078; H 1.668 -2.631 -0.364; C -1.491 3.330 -0.790; C -0.506 2.563 -1.661; C 0.478 3.517 -2.319; C -1.242 1.755 -2.718; O 0.294 1.724 -0.819; H -2.067 4.035 -1.393; H -0.953 3.890 -0.023; H -2.179 2.639 -0.302; H -0.046 4.226 -2.964; H 1.196 2.961 -2.924; H 1.027 4.076 -1.560; H -1.804 2.425 -3.372; H -0.539 1.186 -3.327; H -1.939 1.054 -2.259; C -2.215 -2.013 1.190; C -2.868 -0.832 0.483; C -3.933 -0.214 1.376; C -3.472 -1.278 -0.841; O -1.924 0.207 0.223; H -1.740 -1.693 2.121; H -1.465 -2.485 0.548; H -2.958 -2.773 1.435; H -4.729 -0.930 1.586; H -3.495 0.110 2.322; H -4.370 0.657 0.885; H -3.943 -0.429 -1.340; H -4.230 -2.049 -0.683; H -2.693 -1.671 -1.494"}}], "notes_on_the_results": {"remarks": ["The lowest dimer found is a loose pair, with no bonded bridge."]}, "run_times": ["search over shapes, conformers and spins, with the learned potential OrbMol-v2, 2 runs (43 to 86 atoms): 413 to 4,419 s each on 4 vCPUs (AMD EPYC, Intel Xeon).", "PBE0-D3(BJ) relaxations and vibrations, in the DFT code (86 atoms): 176 s on one H200.", "single points in four functionals, with PBE0's charges and bond orders, in the DFT code (86 atoms): 72 s on one H200.", "PBE0-D3(BJ) relaxations and vibrations, in the DFT code (43 atoms): 957 s on 16 vCPUs (AMD EPYC).", "single points in four functionals, with PBE0's charges and bond orders, in the DFT code (43 atoms): 418 s on 16 vCPUs (AMD EPYC).", "PBE0 single points without and with spin–orbit coupling, in the DFT code (86 atoms): 57 s on 32 vCPUs (AMD EPYC).", "PBE0 single points without and with spin–orbit coupling, in the DFT code (43 atoms): 39 s on 16 vCPUs (AMD EPYC)."]}